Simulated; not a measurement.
{"material": "amorphous Mg₀.₈La₀.₂O₁.₁ on 4H-SiC", "family": "amorphous insulators on GaN and silicon carbide", "design": {"channel": "4H-SiC", "host": "Mg", "guest": "La", "share": 0.2, "nitrogen": 0}, "what": "one cell of amorphous Mg₀.₈La₀.₂O₁.₁", "formula": "La12Mg48O66", "method": "Quenched from the melt with the learned potential PET-MAD, which also gave the vibrations, and relaxed with its cell in r²SCAN (our DFT code). The gap with vibrations is from one snapshot, so its difference from the gap at rest is noisy. A gap is at Γ. It passes over one filled level for every 20 anions, and up to as many empty ones that are spread over fewer than ten atoms. The optical permittivity is from r²SCAN in VASP.", "check_against_measurements": {"summary": "Barriers for holes were compared with 18 photoemission values from three groups, mostly of simple oxides on GaN. A change of insulator within one group's values was 0.63 eV off, against 1.03 eV for predicting no change, but among the metal oxides alone it was hardly better than predicting no change. Barriers for electrons failed the same check (1.6 eV off, no better than no change), and oxynitrides, the interface's own dipole and the other properties are unchecked.", "properties": {"barrier for holes": {"bar": "missed, with an error in a change of 0.63 eV, where 0.5 was allowed and predicting no change gives 1.03", "least_change_taken_as_resolved": "0.65 eV"}}, "failed": {"barrier for electrons": "an error in a change of 1.63 eV, against a bar of 0.50 and 1.60 for predicting no change"}}, "known_limit": "Against 12 measured cases on GaN and SiC, ten of this method's conduction edges were within about 0.8 eV, as often high as low. MgO's was about 3 eV too low, and that of an oxide of Al and Ti 1.5 eV too high. So a change in the barrier for electrons between insulators was no better than predicting none.", "caveats": ["By our own rule, a cell is partly crystallised if its cations' strongest Bragg peak is over half a perfect crystal's. Glassy ones have 0.15 to 0.4 of it, and some lie between.", "The hybrid's gaps of these glasses can miss those of real films by about 2 eV either way. Silica's is 9.9 eV against a measured 8.9 (Afanas'ev and Stesmans, 2000), and MgO's barriers on GaN are 2.3 eV for holes and 0.1 for electrons, against a measured 1.2 and 2.8 (Supardan and colleagues, 2019)."], "quench_ps": 14.4, "partly_crystallised": false, "density_g_cm3": 3.962, "optical_permittivity_zz": 3.303, "gap_ev": {"r2scan": 3.653, "hse06": 4.595, "dielectric_dependent_pbe0": 5.805, "dielectric_dependent_pbe0_with_vibrations": 5.621}, "cations": {"La": {"anions_around": 6.5, "median_bond_angstrom": 2.481}, "Mg": {"anions_around": 4.5, "median_bond_angstrom": 2.022}}, "largest_force_left_ev_angstrom": 0.053, "structure_from_learned_potential": {"lattice_angstrom": [[11.743, 0.0, 0.0], [0.0, 11.743, 0.0], [0.0, 0.0, 11.743]], "sites_fractional": [["O", 0.8681, 0.9198, 0.6407], ["Mg", 0.1975, 0.4037, 0.5069], ["O", 0.3767, 0.2907, 0.3815], ["Mg", 0.1577, 0.1944, 0.6393], ["O", 0.5174, 0.3915, 0.6621], ["O", 0.9436, 0.0156, 0.0232], ["O", 0.4846, 0.8611, 0.9795], ["O", 0.5953, 0.2952, 0.9352], ["La", 0.7837, 0.031, 0.3971], ["Mg", 0.996, 0.186, 0.8177], ["O", 0.3081, 0.6613, 0.2531], ["O", 0.2669, 0.1834, 0.0322], ["O", 0.3427, 0.4342, 0.152], ["O", 0.83, 0.1526, 0.8205], ["Mg", 0.8127, 0.5364, 0.6284], ["O", 0.2226, 0.0541, 0.5788], ["Mg", 0.69, 0.5627, 0.1624], ["O", 0.7113, 0.1303, 0.5782], ["La", 0.0994, 0.6631, 0.5599], ["Mg", 0.7148, 0.3243, 0.2816], ["La", 0.3015, 0.4877, 0.7535], ["Mg", 0.4166, 0.2659, 0.7158], ["Mg", 0.2033, 0.2761, 0.8968], ["Mg", 0.8178, 0.6573, 0.3548], ["Mg", 0.3107, 0.1381, 0.4558], ["La", 0.4566, 0.1614, 0.9693], ["O", 0.7924, 0.4902, 0.3002], ["Mg", 0.6459, 0.8807, 0.9974], ["Mg", 0.133, 0.598, 0.9441], ["Mg", 0.4305, 0.9331, 0.1318], ["O", 0.0986, 0.8327, 0.9274], ["O", 0.8678, 0.2404, 0.3855], ["O", 0.4565, 0.5736, 0.8509], ["O", 0.5229, 0.6209, 0.0891], ["Mg", 0.1426, 0.6346, 0.2968], ["O", 0.7933, 0.8591, 0.9207], ["O", 0.1758, 0.4657, 0.3415], ["O", 0.9748, 0.5563, 0.918], ["O", 0.6482, 0.6638, 0.2905], ["Mg", 0.6534, 0.0825, 0.1508], ["Mg", 0.8069, 0.5542, 0.914], ["O", 0.7816, 0.1688, 0.0886], ["O", 0.155, 0.626, 0.7733], ["O", 0.8117, 0.6306, 0.0706], ["Mg", 0.4822, 0.3767, 0.4931], ["Mg", 0.0201, 0.1589, 0.3881], ["Mg", 0.3021, 0.8215, 0.3044], ["Mg", 0.2706, 0.5782, 0.114], ["O", 0.6427, 0.4003, 0.1453], ["Mg", 0.9572, 0.5543, 0.1011], ["O", 0.7178, 0.535, 0.7709], ["O", 0.2632, 0.9199, 0.1323], ["O", 0.7455, 0.6172, 0.5038], ["Mg", 0.3461, 0.4516, 0.3158], ["O", 0.0434, 0.4737, 0.5742], ["Mg", 0.1571, 0.9957, 0.2532], ["O", 0.1743, 0.4334, 0.9684], ["O", 0.1741, 0.1262, 0.807], ["Mg", 0.9814, 0.3186, 0.6119], ["Mg", 0.2917, 0.0299, 0.7285], ["O", 0.1585, 0.783, 0.4018], ["Mg", 0.5611, 0.5495, 0.7232], ["Mg", 0.5592, 0.0624, 0.6094], ["Mg", 0.728, 0.3121, 0.0372], ["O", 0.697, 0.9202, 0.152], ["O", 0.572, 0.9103, 0.6834], ["Mg", 0.4394, 0.8128, 0.654], ["O", 0.3454, 0.8784, 0.774], ["La", 0.8827, 0.8392, 0.1088], ["O", 0.9885, 0.1411, 0.6494], ["O", 0.3642, 0.3227, 0.8623], ["O", 0.1047, 0.631, 0.1244], ["O", 0.1142, 0.8494, 0.6577], ["O", 0.6353, 0.9026, 0.4393], ["O", 0.9857, 0.6386, 0.3664], ["Mg", 0.466, 0.9324, 0.4132], ["O", 0.4859, 0.0947, 0.1596], ["O", 0.0443, 0.3457, 0.7755], ["O", 0.2839, 0.989, 0.3627], ["Mg", 0.4996, 0.1769, 0.3218], ["La", 0.1387, 0.0313, 0.9927], ["Mg", 0.2103, 0.7865, 0.8075], ["O", 0.099, 0.266, 0.4853], ["La", 0.4841, 0.4438, 0.0136], ["O", 0.0005, 0.9945, 0.424], ["O", 0.8242, 0.3698, 0.6121], ["O", 0.9878, 0.3965, 0.1491], ["O", 0.6649, 0.1556, 0.3016], ["Mg", 0.0286, 0.985, 0.5919], ["Mg", 0.7913, 0.0582, 0.9489], ["La", 0.7137, 0.3189, 0.777], ["O", 0.5235, 0.6739, 0.6223], ["Mg", 0.2295, 0.9033, 0.5042], ["La", 0.6998, 0.7903, 0.5887], ["La", 0.9688, 0.428, 0.3601], ["Mg", 0.8317, 0.0779, 0.6769], ["O", 0.2755, 0.683, 0.9835], ["O", 0.9236, 0.6472, 0.6873], ["O", 0.4487, 0.1042, 0.7496], ["Mg", 0.9457, 0.166, 0.1085], ["La", 0.9416, 0.8086, 0.7975], ["Mg", 0.9946, 0.3834, 0.9513], ["O", 0.823, 0.3869, 0.9295], ["Mg", 0.4388, 0.7032, 0.9635], ["O", 0.2832, 0.3101, 0.6276], ["O", 0.4724, 0.8397, 0.2679], ["Mg", 0.4805, 0.6642, 0.2484], ["Mg", 0.65, 0.8283, 0.2849], ["O", 0.4718, 0.0903, 0.4709], ["La", 0.1765, 0.3161, 0.1508], ["Mg", 0.1686, 0.7882, 0.0822], ["O", 0.6313, 0.3601, 0.4244], ["O", 0.4701, 0.5336, 0.3955], ["Mg", 0.0012, 0.8342, 0.3523], ["Mg", 0.5049, 0.951, 0.8306], ["O", 0.074, 0.1427, 0.2248], ["O", 0.0561, 0.8688, 0.1964], ["Mg", 0.746, 0.275, 0.5021], ["Mg", 0.4057, 0.6427, 0.5033], ["Mg", 0.0196, 0.5166, 0.7531], ["O", 0.8329, 0.8269, 0.3233], ["O", 0.2775, 0.5538, 0.5626], ["O", 0.6196, 0.0372, 0.9393], ["Mg", 0.6432, 0.5281, 0.4001], ["O", 0.0437, 0.224, 0.9806], ["O", 0.3745, 0.814, 0.501]]}, "structure_after_r2scan": {"lattice_angstrom": [[11.94, 0.028, -0.062], [0.028, 11.493, 0.026], [-0.062, 0.026, 11.88]], "sites_fractional": [["O", 0.8591, 0.9211, 0.6461], ["Mg", 0.1963, 0.4036, 0.5112], ["O", 0.3794, 0.3, 0.4046], ["Mg", 0.1532, 0.1906, 0.636], ["O", 0.5127, 0.3937, 0.6656], ["O", 0.9152, 0.9741, 0.9543], ["O", 0.4871, 0.8633, 0.9724], ["O", 0.5981, 0.2906, 0.9354], ["La", 0.787, 0.0208, 0.4082], ["Mg", 0.9906, 0.1881, 0.8141], ["O", 0.3183, 0.6513, 0.2809], ["O", 0.2597, 0.1752, 0.028], ["O", 0.3418, 0.4333, 0.1561], ["O", 0.8246, 0.175, 0.8149], ["Mg", 0.8214, 0.5429, 0.6229], ["O", 0.237, 0.0613, 0.5792], ["Mg", 0.7211, 0.5429, 0.1782], ["O", 0.7081, 0.1301, 0.5791], ["La", 0.0963, 0.6717, 0.559], ["Mg", 0.7249, 0.311, 0.2836], ["La", 0.3131, 0.5006, 0.7462], ["Mg", 0.4096, 0.2683, 0.7194], ["Mg", 0.2131, 0.2724, 0.8922], ["Mg", 0.823, 0.6601, 0.355], ["Mg", 0.321, 0.1368, 0.4538], ["La", 0.4592, 0.1512, 0.9627], ["O", 0.7936, 0.4765, 0.3167], ["Mg", 0.6508, 0.8692, 0.9793], ["Mg", 0.1415, 0.5855, 0.9475], ["Mg", 0.4354, 0.9207, 0.127], ["O", 0.1051, 0.8405, 0.9241], ["O", 0.8663, 0.2343, 0.3803], ["O", 0.4681, 0.5733, 0.8564], ["O", 0.4722, 0.6258, 0.0953], ["Mg", 0.1504, 0.6312, 0.3004], ["O", 0.7743, 0.767, 0.9138], ["O", 0.1749, 0.4581, 0.3422], ["O", 0.9789, 0.5697, 0.9237], ["O", 0.6542, 0.6554, 0.2806], ["Mg", 0.656, 0.0764, 0.1543], ["Mg", 0.807, 0.5889, 0.9175], ["O", 0.7861, 0.1699, 0.0935], ["O", 0.1588, 0.6209, 0.7734], ["O", 0.8339, 0.6282, 0.1012], ["Mg", 0.4843, 0.3942, 0.5012], ["Mg", 0.0218, 0.1538, 0.3877], ["Mg", 0.3091, 0.8244, 0.3073], ["Mg", 0.303, 0.6012, 0.1228], ["O", 0.6451, 0.3963, 0.152], ["Mg", 0.9761, 0.551, 0.1022], ["O", 0.7217, 0.5492, 0.7587], ["O", 0.2706, 0.8998, 0.144], ["O", 0.7463, 0.6227, 0.5002], ["Mg", 0.3441, 0.4592, 0.3215], ["O", 0.0408, 0.4782, 0.5717], ["Mg", 0.168, 0.999, 0.2423], ["O", 0.1579, 0.4164, 0.9662], ["O", 0.1652, 0.1267, 0.8067], ["Mg", 0.9767, 0.3223, 0.6159], ["Mg", 0.2849, 0.0255, 0.7314], ["O", 0.1581, 0.7905, 0.3907], ["Mg", 0.5632, 0.5545, 0.7253], ["Mg", 0.5579, 0.0674, 0.6175], ["Mg", 0.7244, 0.3154, 0.037], ["O", 0.6954, 0.9099, 0.1366], ["O", 0.5639, 0.908, 0.6756], ["Mg", 0.4313, 0.8149, 0.6455], ["O", 0.3454, 0.8709, 0.7724], ["La", 0.8733, 0.8303, 0.1032], ["O", 0.9838, 0.1389, 0.6505], ["O", 0.3678, 0.3294, 0.8682], ["O", 0.1235, 0.6265, 0.1295], ["O", 0.1162, 0.8541, 0.6518], ["O", 0.6442, 0.8879, 0.4399], ["O", 0.9892, 0.6395, 0.3641], ["Mg", 0.4809, 0.9302, 0.4148], ["O", 0.4955, 0.081, 0.1314], ["O", 0.0126, 0.3546, 0.7772], ["O", 0.2805, 0.0007, 0.3595], ["Mg", 0.527, 0.2059, 0.368], ["La", 0.1108, 0.035, 0.9957], ["Mg", 0.2134, 0.7814, 0.816], ["O", 0.0911, 0.2668, 0.489], ["La", 0.4833, 0.4418, 0.0183], ["O", 0.9953, 0.9899, 0.4292], ["O", 0.8218, 0.3742, 0.6047], ["O", 0.9824, 0.3863, 0.1543], ["O", 0.6651, 0.1426, 0.3038], ["Mg", 0.0139, 0.9775, 0.5944], ["Mg", 0.7873, 0.0823, 0.9435], ["La", 0.7166, 0.3386, 0.7791], ["O", 0.5084, 0.6693, 0.6214], ["Mg", 0.2256, 0.9132, 0.4969], ["La", 0.6978, 0.7839, 0.6057], ["La", 0.9759, 0.4259, 0.3685], ["Mg", 0.8253, 0.083, 0.682], ["O", 0.2724, 0.6844, 0.973], ["O", 0.9283, 0.6558, 0.6848], ["O", 0.442, 0.103, 0.7507], ["Mg", 0.9424, 0.2153, 0.1319], ["La", 0.9384, 0.8162, 0.8112], ["Mg", 0.9823, 0.3838, 0.9418], ["O", 0.8115, 0.4118, 0.9406], ["Mg", 0.4321, 0.7079, 0.954], ["O", 0.2662, 0.3197, 0.6495], ["O", 0.4802, 0.839, 0.2707], ["Mg", 0.4886, 0.6603, 0.2564], ["Mg", 0.6549, 0.8246, 0.2792], ["O", 0.4784, 0.0883, 0.4766], ["La", 0.1815, 0.3212, 0.1451], ["Mg", 0.1652, 0.7894, 0.0766], ["O", 0.6233, 0.3442, 0.4227], ["O", 0.48, 0.5355, 0.3988], ["Mg", 0.0051, 0.8385, 0.3375], ["Mg", 0.5043, 0.9456, 0.8226], ["O", 0.0729, 0.1466, 0.2246], ["O", 0.049, 0.8871, 0.1767], ["Mg", 0.7492, 0.2736, 0.5022], ["Mg", 0.3994, 0.648, 0.4918], ["Mg", 0.0193, 0.5259, 0.7561], ["O", 0.837, 0.8303, 0.3124], ["O", 0.2759, 0.5577, 0.555], ["O", 0.636, 0.0232, 0.9082], ["Mg", 0.649, 0.5244, 0.4], ["O", 0.0151, 0.2137, 0.9813], ["O", 0.3716, 0.8212, 0.4922]]}, "run_times": ["r²SCAN and HSE06 on the channel's crystal in our DFT code (8 atoms): 8 s on 16 vCPUs (Intel Xeon).", "melt, quench and vibrations of the glass with PET-MAD, 6 runs (126 atoms): 1,002 to 2,464 s each on 4 vCPUs (AMD EPYC, Intel Xeon).", "r²SCAN relaxation of the glass in our DFT code, 6 runs (126 atoms): 178 to 383 s each on 16 vCPUs (AMD EPYC, Intel Xeon).", "levels of the glass in our DFT code, once with HSE06 and twice with dielectric-dependent PBE0, 6 runs (126 atoms): 284 to 640 s each on 16 vCPUs (AMD EPYC, Intel Xeon).", "melt and quench of the insulator on the channel with PET-MAD, 10 runs (285 atoms): 657 to 2,538 s each on 16 vCPUs (AMD EPYC, Intel Xeon).", "r²SCAN relaxation of the stack in our DFT code, 10 runs (381 atoms): 284 to 684 s each on 16 vCPUs (Intel Xeon)."]}